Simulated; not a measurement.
{"formula": "SrPuO2Br", "space_group": "P2_1/m", "property": "magnetic ground state among collinear orders", "method": {"name": "r²SCAN+U (U = 1 eV on Pu)", "program": "dft", "known_error": "Our tests don't give its error for the magnetic order of a compound of Np or Pu, and it can choose the wrong order, or give one to a crystal that really has none."}, "notes": ["The moments are spins alone, and a site's is that within a sphere whose radius is about 0.4 of its atom's shortest bond.", "A label such as O1 counts that element's sites, in the structure's order.", "The values with spin–orbit coupling rest on a further run, with no atom moved and the spins started along c. All the others leave it out. A small change in an actinide's spin doesn't show that the coupling matters little.", "The moments on plutonium are the spins alone, without the orbital moment, which opposes the spin and is usually as large or larger. The real moments on plutonium, and their order, may be quite different, or they may vanish. With five 5f electrons plutonium's real moment is about 1 μB at most, and with six it is zero, so a larger spin here doesn't mean a larger real moment.", "With spin–orbit coupling a gap in r²SCAN+U is usually too narrow, so it needn't be nearer the real one than the gap without."], "caution": "Some of these results are doubtful; see the notes after them.", "structure": {"cell": {"a": 6.99, "b": 4.299, "c": 8.042, "beta": 107.41}, "sites": [["Sr", "2e", 0.1663, 0.25, 0.4208], ["Pu", "2e", 0.1613, 0.25, 0.9161], ["O", "2e", 0.9635, 0.25, 0.0979], ["O", "2e", 0.9936, 0.25, 0.643], ["Br", "2e", 0.5399, 0.25, 0.2574]], "relaxed_in": "r²SCAN+U (U = 1 eV on Pu)", "starting_structure": "a calculated one from the Alexandria database"}, "values": {"magnetic_order": "antiferromagnetic", "kind_of_order_is_decided_in_this_method": true, "net_moment_μB_per_formula_unit": 0.0, "site_moments_μB": {"Pu": [4.16, -4.16], "O1": [0.05, -0.05], "O2": [0.03, -0.03]}, "with_spin_orbit": {"sizes_of_spin_moments_μB": {"Pu": 4.01}}, "without_it_on_the_same_k_points": {"sizes_of_spin_moments_μB": {"Pu": 4.16}}, "list_of_orders": [{"order": "the ground state's order (spins opposed in none of the Pu–Pu pairs at 3.65 Å, none at 4.30 Å, all at 5.00 Å and all at 6.74 Å)", "energy_meV_per_magnetic_atom": -0.7}, {"order": "spins opposed in none of the Pu–Pu pairs at 3.65 Å, none at 4.30 Å, all at 5.00 Å and none at 6.74 Å", "energy_meV_per_magnetic_atom": -0.6}, {"order": "parallel spins", "energy_meV_per_magnetic_atom": 0}, {"order": "spins opposed in none of the Pu–Pu pairs at 3.65 Å, none at 4.30 Å, none at 5.00 Å and all at 6.74 Å", "energy_meV_per_magnetic_atom": 0.2}, {"order": "spins opposed in all of the Pu–Pu pairs at 3.65 Å, none at 4.30 Å, all at 5.00 Å and all at 6.74 Å", "energy_meV_per_magnetic_atom": 6.0}]}, "ground_state": {"method": "r²SCAN+U", "program": "dft", "energy_above_hull_meV_per_atom": 46}, "notes_on_the_results": {"notes": ["By their coarse meshes of k-points, the list's energies can be several meV off.", "Spins are parallel out to 4.30 Å, and opposed in all of the Pu–Pu pairs at 5.00 Å and in all at 6.74 Å. The spins form (1 0 −1) layers 3.1 Å apart, two up and two down.", "This is the lowest state found from 11 collinear starts. The list's distances and energies, per Pu, are from rougher runs with fewer k-points, on the structure relaxed from parallel spins. With the full k-points, and relaxed only where that promised a gain, this state lies 0.7 meV per Pu below parallel spins. Relaxing this order promised next to no gain, so its structure is the one to which the parallel start relaxed. The list leaves out further states, from +3.8 up.", "An order of the f orbitals shifts atoms by up to 0.05 Å, which is averaged out in the structure that is given. Before that averaging, Pu has 4 O (1 at 2.16, 2 at 2.29 and 1 at 2.33 Å).", "The electrons with a U may settle in several states, and this is the lowest that a search found in this cell. The orbitals with a U have less symmetry than the starting structure, and the atoms were free to follow."]}}